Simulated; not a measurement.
{"material": "amorphous Ge₂₉Ga₂₈Te₂₆Se₁₇", "family": "infrared chalcogenide glasses", "design": {"base": "Ge", "second": "Se", "second_percent": 17, "third": "Te", "third_percent": 26, "fourth": "Ga", "fourth_percent": 28}, "nominal_atomic_percent": {"Ga": 28.0, "Ge": 29.0, "Se": 17.0, "Te": 26.0}, "method": "One cell of this glass, which learned potentials quenched from the melt and DFT then relaxed. One cell's values scatter about the glass's. The melts were cooled under a load, which was chosen to bring six trial glasses near their measured densities. So fast a quench leaves more disorder than a real glass has, and the composition may really crystallise or unmix. VASP then calculated the cells in r²SCAN+rVV10 at one k-point, without spin. A cell counts as relaxed if no force is over 0.15 eV/Å. A learned potential proposes how the ions follow a strain or a field, and directions in which it slides are pinned. That can leave one cell's modulus a fifth too high. The moduli are Voigt's averages, an upper bound. Neighbours are counted within 0.4 Å of the sum of their covalent radii but not across four-membered rings, and their means are over the atoms. The mean bond length averages each kind of bond's median. The formation energy is from the elements' crystals and molecules, whose runs had their own cutoff and k-meshes, with no correction. The electrons' responses are plain r²SCAN's. The spectrum is of independent electrons on a finer mesh, with the empty bands raised by HSE06's shift. Tauc's line is fitted where α is 100,000 to 400,000 per cm. The index is at 1550 nm, from that spectrum alone. The index leaves out the defects' absorption, below the Tauc gap or under 0.25 eV in r²SCAN. A nearly gapless cell's index can be a fifth from the others'.", "check_against_measurements": {"summary": "Against measurements on chalcogenide films and glasses, this method's mean error, and its root-mean-square error in a change, were: density 3% low and 4% (32 cases, and 1 with no value); Young's modulus 14% low and 20% (32 cases); index 7% high and 11% (18 cases); dielectric constant κ 4% high and 24% (8 cases, and 2 with no value); Tauc gap 22% low and 29% (27 cases). Over amorphous materials of all sorts, they were 1% high and 2% for 50 bond lengths, and 1% high and 13% for 53 coordination numbers. Between like materials the Tauc gap did no better than predicting no change. There were too few cases to judge dielectric constant κ. No formation energy or thermal conductivity was compared.", "properties": {"density": {"bar": "met", "least_change_taken_as_resolved": "10%"}, "Young's modulus": {"bar": "missed, with an error in a change of 20%, against a bar of 13% and 44% for predicting no change", "least_change_taken_as_resolved": "22%"}, "refractive index": {"bar": "missed, with an error in a change of 11%, against a bar of 3.5% and 22% for predicting no change", "least_change_taken_as_resolved": "13%"}, "mean bond length": {"bar": "missed, with an error in a change of 2.7% among films, against a bar of 2% and 22% for predicting no change", "least_change_taken_as_resolved": "4%"}, "mean coordination number": {"bar": "missed, with an error in a change of 13% (15% among films), against a bar of 10% and 69% for predicting no change", "least_change_taken_as_resolved": "17%"}}, "failed": {"Tauc gap, between like materials": "an error in a change of 29%, against a bar of 9% and 24% for predicting no change"}}, "atoms_in_the_cell": {"Ga": 28, "Ge": 29, "Se": 17, "Te": 26}, "density_g_per_cm3": 5.327, "youngs_modulus_gpa": 48.089, "mean_coordination": 3.38, "mean_bond_length_angstrom": 2.568, "formation_energy_ev_per_atom": -0.219, "bulk_modulus_gpa": 30.623, "shear_modulus_gpa": 19.418, "failures": [], "structure_from_the_learned_potential": {"cubic_cell_side_angstrom": 14.012, "positions_angstrom": {"Ga": [[11.06, 9.348, 2.068], [0.538, 6.832, 0.665], [3.493, 7.409, 3.221], [3.998, 8.718, 8.212], [3.232, 1.17, 10.316], [8.715, 5.357, 5.728], [6.037, 7.937, 5.66], [2.26, 0.752, 0.178], [12.381, 5.997, 7.657], [6.012, 1.231, 4.235], [6.805, 6.304, 8.304], [12.576, 5.173, 11.042], [13.928, 11.542, 0.74], [5.737, 11.441, 1.834], [3.569, 2.053, 6.499], [13.886, 13.658, 7.112], [9.577, 3.665, 0.874], [7.093, 0.097, 6.89], [13.01, 10.315, 6.009], [8.027, 5.862, 3.42], [10.319, 12.653, 8.005], [8.555, 12.949, 2.585], [1.698, 7.889, 11.384], [1.283, 3.08, 8.776], [7.231, 11.009, 9.28], [9.248, 4.252, 9.469], [3.274, 3.458, 2.907], [6.449, 5.072, 13.957]], "Ge": [[13.713, 5.304, 2.422], [8.448, 7.477, 12.294], [6.299, 13.401, 12.329], [12.019, 6.293, 3.986], [10.26, 10.715, 0.121], [2.105, 11.234, 11.039], [9.963, 13.303, 10.418], [6.117, 13.052, 9.955], [11.608, 0.288, 0.8], [4.451, 10.176, 11.879], [13.039, 13.14, 2.379], [9.299, 2.558, 12.761], [9.603, 13.048, 0.379], [5.629, 9.336, 9.894], [0.394, 0.888, 3.571], [11.473, 3.007, 11.669], [14.0, 12.62, 9.415], [6.14, 11.171, 13.395], [10.923, 12.904, 3.801], [8.321, 9.971, 12.741], [6.619, 7.229, 10.531], [12.353, 13.178, 11.219], [2.974, 6.951, 0.853], [3.696, 8.013, 12.783], [2.785, 9.582, 4.244], [12.613, 1.143, 12.772], [13.616, 2.834, 2.138], [10.081, 7.118, 2.566], [8.669, 0.175, 12.421]], "Se": [[4.88, 3.363, 4.75], [8.182, 1.364, 5.194], [0.893, 1.537, 10.545], [9.264, 10.834, 10.634], [0.223, 5.246, 9.152], [3.494, 10.751, 2.242], [7.46, 3.959, 1.981], [6.918, 7.371, 0.169], [7.6, 10.842, 3.194], [2.705, 1.034, 2.571], [6.893, 1.065, 9.036], [13.649, 6.988, 12.375], [7.674, 4.128, 7.602], [3.809, 3.032, 8.77], [6.074, 7.364, 3.364], [1.839, 12.515, 13.579], [0.455, 2.459, 13.796]], "Te": [[3.83, 4.444, 0.481], [8.434, 7.871, 6.775], [10.797, 10.369, 4.563], [13.536, 7.651, 5.861], [10.685, 6.571, 9.638], [1.516, 9.032, 9.02], [12.151, 10.739, 8.487], [3.548, 12.801, 9.264], [12.471, 10.864, 12.593], [6.253, 0.253, 1.872], [7.458, 3.942, 11.585], [10.993, 2.274, 9.231], [4.41, 5.982, 11.248], [0.869, 2.118, 6.396], [0.97, 11.873, 5.466], [11.285, 4.427, 5.783], [11.031, 2.224, 2.525], [4.46, 1.366, 12.677], [4.714, 10.16, 6.039], [13.788, 9.102, 1.944], [11.393, 0.222, 6.136], [4.576, 13.727, 5.891], [1.808, 5.274, 4.104], [4.433, 6.34, 7.092], [8.132, 11.668, 6.895], [10.914, 5.836, 0.451]]}}, "structure_relaxed_by_dft": {"cubic_cell_side_angstrom": 13.956, "positions_angstrom": {"Ga": [[11.07, 9.286, 2.075], [0.543, 6.766, 0.66], [3.458, 7.384, 3.234], [3.938, 8.751, 8.138], [3.193, 1.174, 10.261], [8.727, 5.268, 5.715], [5.991, 7.917, 5.57], [2.273, 0.78, 0.173], [12.269, 5.989, 7.662], [6.057, 1.292, 4.26], [6.734, 6.342, 8.236], [12.484, 5.19, 11.101], [13.886, 11.436, 0.719], [5.711, 11.318, 1.836], [3.555, 2.138, 6.465], [13.791, 13.657, 7.114], [9.528, 3.594, 0.877], [7.097, 0.211, 6.892], [13.025, 10.243, 6.007], [7.982, 5.782, 3.431], [10.277, 12.614, 7.953], [8.595, 12.75, 2.553], [1.608, 7.9, 11.306], [1.266, 3.175, 8.762], [7.191, 10.968, 9.215], [9.166, 4.303, 9.42], [3.304, 3.442, 2.831], [6.454, 5.038, 0.021]], "Ge": [[13.621, 5.242, 2.394], [8.416, 7.425, 12.216], [6.253, 13.376, 12.295], [11.991, 6.255, 4.015], [10.293, 10.597, 0.087], [2.053, 11.156, 11.004], [9.93, 13.166, 10.412], [6.098, 13.026, 9.916], [11.589, 0.273, 0.766], [4.371, 10.165, 11.853], [13.033, 13.058, 2.352], [9.282, 2.484, 12.702], [9.619, 12.918, 0.341], [5.547, 9.326, 9.848], [0.532, 0.755, 3.623], [11.456, 2.957, 11.618], [0.019, 12.542, 9.356], [6.109, 11.133, 13.345], [10.9, 12.792, 3.781], [8.282, 9.923, 12.699], [6.581, 7.242, 10.475], [12.346, 13.075, 11.182], [2.987, 6.944, 0.849], [3.64, 7.972, 12.69], [2.718, 9.57, 4.246], [12.628, 1.107, 12.715], [13.61, 2.746, 2.22], [10.015, 7.089, 2.608], [8.628, 0.126, 12.364]], "Se": [[4.889, 3.419, 4.713], [8.208, 1.53, 5.239], [0.848, 1.578, 10.472], [9.242, 10.697, 10.577], [0.16, 5.298, 9.208], [3.434, 10.775, 2.237], [7.4, 3.866, 1.998], [6.829, 7.347, 0.124], [7.666, 10.58, 3.016], [2.817, 0.987, 2.525], [6.825, 1.148, 9.049], [13.454, 7.08, 12.379], [7.593, 4.123, 7.577], [3.778, 3.081, 8.759], [6.022, 7.25, 3.3], [1.743, 12.541, 13.443], [0.481, 2.498, 13.77]], "Te": [[3.812, 4.451, 0.389], [8.424, 7.839, 6.661], [10.805, 10.283, 4.577], [13.55, 7.577, 5.911], [10.593, 6.578, 9.691], [1.449, 9.056, 8.932], [12.071, 10.677, 8.451], [3.511, 12.743, 9.222], [12.49, 10.711, 12.464], [6.348, 0.167, 1.959], [7.399, 3.896, 11.566], [10.87, 2.34, 9.166], [4.305, 5.999, 11.068], [0.857, 2.22, 6.376], [1.023, 11.845, 5.546], [11.291, 4.342, 5.807], [10.988, 2.173, 2.523], [4.447, 1.424, 12.619], [4.728, 10.158, 5.966], [13.8, 9.051, 1.978], [11.315, 0.219, 6.081], [4.567, 13.76, 5.908], [1.827, 5.207, 4.06], [4.334, 6.363, 7.021], [8.069, 11.676, 6.824], [10.773, 5.811, 0.454]]}}, "run_times": ["melt and quench on a learned NEP in LAMMPS, and an anneal on PET-MAD-S 1.6, 6 runs (100 atoms): 732 to 769 s each on 4 vCPUs (Intel Xeon).", "r²SCAN+rVV10 relaxation in VASP, 6 runs (100 atoms): 334 to 838 s each on 16 vCPUs (AMD EPYC, Intel Xeon).", "r²SCAN response to a field in VASP, 4 runs (100 atoms): 1,175 to 3,527 s each on 16 vCPUs (AMD EPYC, Intel Xeon).", "r²SCAN+rVV10 force constants in VASP, 4 runs (100 atoms): 384 to 663 s each on 16 vCPUs (AMD EPYC, Intel Xeon).", "r²SCAN+rVV10 elastic constants in VASP, 6 runs (100 atoms): 574 to 1,224 s each on 16 vCPUs (AMD EPYC, Intel Xeon).", "HSE06 levels in VASP, 4 runs (100 atoms): 216 to 311 s each on 16 vCPUs (AMD EPYC).", "r²SCAN optical spectrum in VASP, 4 runs (100 atoms): 326 to 616 s each on 16 vCPUs (AMD EPYC, Intel Xeon)."]}